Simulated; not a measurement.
{"formula": "Sr2NbN3", "space_group": "Cmc2_1", "property": "band gap under pressure", "method": {"name": "r²SCAN, from cells of slightly less and more volume with the shape and atoms relaxed, at 0 K", "program": "dft", "known_error": "In our tests of r²SCAN on nine mostly stiff crystals without moments, the gap's dE/d ln V was on average 1.0 eV from the measured one and its dE/dP 7 meV per GPa, though a soft crystal's error per GPa can be many times that."}, "notes": ["The remaining notes are on the crystal's structure and ground state.", "The gap in r²SCAN is typically 20 to 30% too narrow, by our tests."], "caution": "The crystal's structure or ground state is in some doubt; see the notes after the results.", "structure": {"cell": {"a": 11.788, "b": 6.886, "c": 5.557}, "sites": [["Sr", "8b", 0.1611, 0.1704, 0], ["Nb", "4a", 0, 0.3446, 0.5278], ["N", "4a", 0, 0.3911, 0.8766], ["N", "8b", 0.1365, 0.1977, 0.4704]], "relaxed_in": "r²SCAN", "starting_structure": "a guess, made by putting other elements into a known structure and scaling its cell"}, "values": {"gap_slope_with_pressure_meV_per_GPa": 41.3, "gap_slope_with_log_volume_eV": -3.56, "least_direct_gap_slope_with_log_volume_eV": -1.18, "hydrostatic_bulk_modulus_GPa": 86.2}, "ground_state": {"method": "r²SCAN", "program": "dft", "energy_above_hull_meV_per_atom": 0, "band_gap_eV": 2.78, "magnetic_order": "none"}, "notes_on_the_results": {"notes": ["With 2% less and more volume (steps of 0.02 in ln V), and the shape and atoms relaxed, the pressure changes by +1.78 and −1.66 GPa, which is a bulk modulus of 86.2 GPa. Each 1% of volume changes a by 0.27%, b by 0.14% and c by 0.59%.", "The r²SCAN gap changes by +69 meV when squeezed and by −73 meV when stretched, so dE/d ln V is −3.56 eV and dE/dP is 41.3 meV per GPa.", "The least direct gap changes by +23 meV when squeezed and by −24 meV when stretched, so its dE/d ln V is −1.18 eV and its dE/dP is 13.7 meV per GPa.", "The remaining notes are on the crystal's structure and ground state.", "The crystal's relaxation moved far from the starting structure."]}, "run_times": {"this_property": ["r²SCAN relaxation in a fixed cell, 6 runs (12 atoms, 160 k-points): from 6 s (1 step) to 17 s (5 steps) on 16 vCPUs (AMD EPYC), summing to 70 s.", "r²SCAN single point with band energies, 3 runs (12 atoms, 48 k-points, bands at 37 k-points): 17 to 18 s each on 4 vCPUs (AMD EPYC), summing to 53 s.", "Together these used 22 vCPU-minutes."]}}